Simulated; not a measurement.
{"property": "capture of carriers at a defect's level", "host": "β-Ga₂O₃", "formula": "Ga2O3", "space_group": "C2/m", "defect": "Zr on a site of Ga next to a vacancy of O", "symbol": "Zr_Ga–v_O", "level": "(+2/+1)", "lies_on": "site 2 of Ga's 2 kinds (6 O at a mean 2.00 Å in the crystal) and site 3 of O's 3 kinds (3 Ga at a mean 1.87 Å in the crystal)", "method": "Every value is calculated by DFT, and not measured, in our plane-wave PAW DFT code. Each is under its method's name: the screened hybrid HSE06; DD-r²SCAN, which is r²SCAN with a share of 1/ε∞ = 0.265 of unscreened exact exchange; the middle-range hybrid HISS; or plain r²SCAN, whose gap is too narrow. The cell has 170 sites, on r²SCAN's lattice, with one mean-value k-point and smooth cutoffs centred on 510 eV (HSE06 and HISS) and 540 eV (DD-r²SCAN and r²SCAN). Each charge's start came from a search of many sites, shapes and spins in r²SCAN and HSE06, on an earlier build. HSE06 relaxed those starts. To find two states that a downhill path joins, one charge's structure is then given the other charge and relaxed. Each method relaxed both states at those spins, and followed each along the line through the minima, with closed shells kept unpolarised. Lower electronic states were searched for at both minima's structures, and not at the other points. The points take a looser SCF tolerance than the default, which moved a test's energy by under 0.2 meV. Where the carrier leaves its orbital on the defect, the difference of the two curves is extended as a straight line. Levels have Kumagai and Oba's correction (Phys. Rev. B 89, 195205), and count from that method's own band edges. The ions beyond the cell are added, as a second vibration that a point charge displaces, to the relaxation energies, Huang–Rhys factors, light, barriers and cross-sections. Cross-sections follow Alkauskas, Yan and Van de Walle (Phys. Rev. B 90, 075202), on each method's anharmonic curves. All take HSE06's electron–phonon coupling with the bands within 26 meV of the edge, uncorrected for the cell's charge, and a point charge's Sommerfeld factor at HSE06's harmonic mean mass. That analysis is by our own code. There is no spin–orbit coupling, dispersion term, vibrational entropy or narrowing of the gap by vibrations.", "lab_check": {"result": "This kind missed most of the marks that were set before it was compared with measurements. Only its levels passed. The figures are HSE06's, mostly for Si, Ge and GaN, and no gate oxide or silicon nitride was checked.", "levels": "Passed in HSE06 and DD-r²SCAN, and missed in the other two. 55 of 57 were found, and missed by 0.13 eV on average (10% of the gap), and by up to 0.67. DD-r²SCAN's missed by 0.13, HISS's by 0.18 and r²SCAN's by 0.28. Differences within a host missed by 0.14 eV, which is 90% of their mean size, though those over 0.2 eV had the right sign in 93% of pairs. The only three in oxides (Ga₂O₃ and ZnO) were all about 0.4 eV too shallow (34 to 71% of their depth). HSE06's gaps of GaN and AlN are 8% too narrow, and the other hybrids' 5 to 16% too wide. Oxides' gaps may be further off.", "relaxation_energies": "Missed. 20 were too large by 0.17 eV on average (53% of the measured mean), as an offset and not a factor, and the other hybrids' were larger still. In GaN about 0.07 eV of that comes from how the measured ones are defined. Changes within a host were good to 28%, and those over 0.1 eV had the right sign in 96% of pairs. Ten phonon energies were 37% too low, largely as they leave out the ions beyond the cell.", "light": "Missed. All 16 energies were too low, by 0.45 eV on average (17%; DD-r²SCAN's missed by 12% and HISS's by 11%) and by up to 1.3 in ZnO, though changes over 0.2 eV within a host all had the right sign. Ten widths in GaN were within 11% on average, but their order was unreliable.", "cross_sections": "Missed badly. 30 of 44 got a value. The 16 that release under three times their relaxation energy were off by a median factor of 10, and by up to 10⁵. The other 14 were off by a median factor of about 6,000, and by up to 10¹⁰ or more, nearly all too low, as were all 7 at attractive centres.", "barriers": "Missed. The cross-sections' own had a value for only 11, which missed by 0.02 eV on average, or as much as their size. Of the 16 classical barriers on the curves, 8 were under 0.1 eV, and the rest were 0.12 to 2.3 eV. So a high barrier or a small cross-section here doesn't show that the real capture is slow."}, "known_error": "A random sample, of 69 levels of 25 defects, was repeated in HSE06 in a cell about twice as large, at one k-point. In gaps over 2 eV the levels moved by 0.3% of the gap on average, the relaxation energies by 1.5% of their mean and the barriers by 5% of theirs. In narrower gaps those were 1.3%, 7% and 27%, the last mostly in a few cases. Cross-sections typically moved under twofold, but at worst by over 10⁵ (in Ge). By the later, fuller set of those repeats, about one in nine distances between the minima, and one in seven Huang–Rhys factors, moved by 10% or more. Searching 26 crossings in all coordinates changed their barriers by about 20% of their mean, and lowered 5 by over 0.1 eV. In a small cell, VASP's HSE06 repeated 172 sums of the two relaxation energies to 0.3% of their mean in the wider gaps, and to 0.5% in the narrower. In one more it ended in another electronic state, and was 55% higher. A barrier that rests on an extended curve is rough. Searching 61 defects again, with three times the random moves, found a lower state at 7 of their 183 stable charges (4%).", "definitions": "Q is the mass-weighted distance along the straight line from the higher charge's minimum (x = 0) to the lower's (x = 1). A charge's relaxation energy is its energy at the other's structure above its own minimum. Its phonon energy is from the cell's curvature along Q about that minimum, and its Huang–Rhys factor counts the phonons in its relaxation. A barrier on the curves is the least classical energy at which the two states meet, with the carrier at its band's edge. Tunnelling or a crossing off the line can make a real activation energy far lower, and a repulsive centre's field adds to it. Marcus's is (released − λ)²/4λ, for the mean relaxation energy λ, where the two are within twofold. A capture is inverted if it releases more than the final charge's relaxation energy. Light's energies are vertical ones, between the level and that band's edge. They're given where they lie in the gap and both charges keep the carrier on the defect, and don't show that it glows. A width is at half height, for a Gaussian. It takes one vibration along the line for all those in the cell, and so is narrower than they would give wherever soft and stiff ones both take part. A cross-section is for direct capture by many phonons alone, into one final structure, and is the coefficient over √(3kT/m), with the density-of-states mass. It leaves out capture through excited or hydrogen-like states, other vibrations, Auger capture and light, so a real one can be far larger. The carrier is taken to be in its band, though many oxides trap holes by themselves. A host's atom between the sites, with an empty site beside it, has sometimes just swung aside by about 1 Å, with its bonds whole. A small v is a vacancy.", "notes_with_values_in_HSE06_unless_they_name_another_method": ["In this host HSE06 traps a hole with no defect, about 0.24 eV from its band's edge. So a defect binds one only by as much as its level is deeper than that.", "Some of these results are doubtful; see the notes after them."], "band_gap_eV": {"HSE06": 4.21, "DD-r²SCAN": 5.54, "HISS": 5.39, "r²SCAN": 3.02}, "level_above_valence_band_eV": {"HSE06": 1.53, "DD-r²SCAN": 2.32, "HISS": 2.22, "r²SCAN": 0.69}, "distance_between_the_minima_u½Å": {"HSE06": 3.75, "DD-r²SCAN": 3.87, "HISS": 3.93, "r²SCAN": 3.63}, "longest_move_of_an_atom_Å": {"HSE06": 0.27, "DD-r²SCAN": 0.29, "HISS": 0.29, "r²SCAN": 0.27}, "part_of_each_relaxation_energy_from_ions_beyond_the_cell_eV": 0.3, "states": [{"charge": 2, "net_spin_μB": 1, "structure_in_HSE06": "One Zr lies on a 6-fold site of Ga, with 5 O at 1.97 to 2.14 Å. A 3-fold site of O is empty, 2.09 Å from the Zr.", "relaxation_is_a_rough_one_from_an_extended_curve_in": "r²SCAN", "relaxation_energy_eV": {"HSE06": 1.28, "DD-r²SCAN": 1.41, "HISS": 1.47, "r²SCAN": 1.12}, "phonon_energy_meV": {"HSE06": 23, "DD-r²SCAN": 24, "HISS": 24, "r²SCAN": 22}, "Huang_Rhys_factor": {"HSE06": 46.0, "DD-r²SCAN": 51.0, "HISS": 53.0, "r²SCAN": 41.0}}, {"charge": 1, "net_spin_μB": 0, "structure_in_HSE06": "One Zr lies on a 6-fold site of Ga, with 5 O at 1.99 to 2.15 Å. A 3-fold site of O is empty, 2.00 Å from the Zr.", "relaxation_energy_eV": {"HSE06": 1.46, "DD-r²SCAN": 1.56, "HISS": 1.62, "r²SCAN": 1.34}, "phonon_energy_meV": {"HSE06": 29, "DD-r²SCAN": 30, "HISS": 30, "r²SCAN": 29}, "Huang_Rhys_factor": {"HSE06": 44.0, "DD-r²SCAN": 46.0, "HISS": 48.0, "r²SCAN": 40.0}}], "electron_capture": {"reaction": "Zr_Ga–v_O(+2) + e⁻ → Zr_Ga–v_O(+1)", "centre": "attractive", "energy_released_eV": {"HSE06": 2.68, "DD-r²SCAN": 3.22, "HISS": 3.18, "r²SCAN": 2.33}, "barrier_rests_on_an_extended_curve_in": "HSE06", "Marcus's_barrier_eV": {"HSE06": 0.31, "DD-r²SCAN": 0.51, "HISS": 0.43, "r²SCAN": 0.24}, "emitted_light_eV": {"HSE06": 1.22, "DD-r²SCAN": 1.66, "HISS": 1.55, "r²SCAN": 0.99}, "its_width_at_0_K_eV": {"HSE06": 0.53, "DD-r²SCAN": 0.55, "HISS": 0.56, "r²SCAN": 0.52}, "absorbed_light_that_frees_the_carrier_eV": {"HSE06": 3.96, "DD-r²SCAN": 4.62, "HISS": 4.65}, "doubts_on_the_cross_section": "An attractive centre often captures much faster through its hydrogen-like states.", "direct_multiphonon_cross_section_at_300_K_cm²": {"HSE06": 1.5e-15, "DD-r²SCAN": 6.4e-18, "HISS": 4.8e-17, "r²SCAN": 1.1e-14}, "its_range_among_the_hybrids_in_decades": 2.4, "in_HSE06": {"coupling_eV_per_u½Å": 0.088, "coupling_taken_at": "Zr_Ga–v_O(+1)", "Sommerfeld_factor_at_300_K": 15.0, "coefficient_at_300_K_cm³_per_s": 3.3e-08, "cross_section_cm²": {"150 K": 3e-16, "450 K": 5.2e-15}, "its_activation_energy_near_300_K_eV": 0.08}}, "hole_capture": {"reaction": "Zr_Ga–v_O(+1) + h⁺ → Zr_Ga–v_O(+2)", "centre": "repulsive", "energy_released_eV": {"HSE06": 1.53, "DD-r²SCAN": 2.32, "HISS": 2.22, "r²SCAN": 0.69}, "barrier_rests_on_an_extended_curve_in": "r²SCAN", "barrier_on_the_curves_eV": {"HSE06": 0.02, "r²SCAN": 0.05}, "Marcus's_barrier_eV": {"HSE06": 0.0, "DD-r²SCAN": 0.12, "HISS": 0.07, "r²SCAN": 0.06}, "emitted_light_eV": {"HSE06": 0.25, "DD-r²SCAN": 0.92, "HISS": 0.74}, "its_width_at_0_K_eV": {"DD-r²SCAN": 0.52, "HISS": 0.53}, "absorbed_light_that_frees_the_carrier_eV": {"HSE06": 2.99, "DD-r²SCAN": 3.88, "HISS": 3.84, "r²SCAN": 2.03}, "doubts_on_the_cross_section": "A point charge overstates the repulsion of so heavy or weakly screened a carrier.", "direct_multiphonon_cross_section_at_300_K_cm²": {"HSE06": 2.3e-20, "DD-r²SCAN": 2.4e-22, "HISS": 1.5e-21, "r²SCAN": 5.2e-21}, "its_range_among_the_hybrids_in_decades": 2.0, "in_HSE06": {"coupling_eV_per_u½Å": 0.0063, "coupling_taken_at": "Zr_Ga–v_O(+2)", "Sommerfeld_factor_at_300_K": 1.4e-05, "coefficient_at_300_K_cm³_per_s": 1.4e-13, "cross_section_cm²": {"150 K": 7.5e-22, "450 K": 1.1e-19}, "its_activation_energy_near_300_K_eV": 0.11}}, "agreement_between_methods": {"the_level_lies": {"in the gap's lower half": "HSE06, DD-r²SCAN, HISS and r²SCAN"}, "the_lower_barrier_on_the_curves_is": {"the hole's": "HSE06, DD-r²SCAN, HISS and r²SCAN"}, "the_electron's_capture_is": {"inverted": "HSE06, DD-r²SCAN, HISS and r²SCAN"}, "the_hole's_capture_is": {"inverted": "HSE06, DD-r²SCAN and HISS", "not inverted": "r²SCAN"}, "range_of_λ_among_the_hybrids_as_percent_of_its_mean": 12}, "atoms_in_HSE06": {"orbital_that_takes_the_carrier": "By Löwdin's projections at x = 0.5 and one k-point, which can make like atoms differ, it has 25% on Ga1 (mostly p), 25% on Ga2 (mostly p), 8% on Zr1 (mostly d), 6% on O6 (mostly p) and 6% on O7 (mostly p), and 4% on the half of the atoms that is furthest from the defect.", "bonds_and_near_distances_that_change_most_Å_from_+2_to_+1": ["Ga2–Ga1 3.066 → 2.615", "Ga2–Zr1 3.565 → 3.254", "Ga1–Zr1 3.560 → 3.255", "Ga2–O8 1.823 → 1.896", "Ga1–O9 1.825 → 1.897", "Ga2–O7 1.799 → 1.859", "Ga1–O6 1.799 → 1.858", "Ga2–O10 1.842 → 1.899", "Ga1–O11 1.842 → 1.898"], "shortest_distances_between_a_vacancy's_neighbours_Å": ["Ga–Ga 3.07 → 2.61 (3.04 in the perfect crystal)", "Ga–Zr 3.56 → 3.26 (3.33 in the perfect crystal)", "Ga–Zr 3.57 → 3.25 (3.33 in the perfect crystal)"], "columns": "atom | place at x = 0, in Å from the defect's middle | move to x = 1, in Å | moments at x = 0 and 1, in μB | Bader charges likewise", "nearest_atoms": ["Zr1 | 1.03 0.00 0.15 | -0.08 0.00 -0.02 | 0.12 0.00 | 2.65 2.64", "Ga1 | -2.12 1.53 -0.47 | 0.14 -0.22 0.04 | 0.24 0.00 | 1.60 1.35", "Ga2 | -2.12 -1.54 -0.47 | 0.15 0.23 0.04 | 0.24 0.00 | 1.61 1.35", "O1 | 2.89 0.01 0.80 | -0.04 -0.01 0.01 | 0.01 0.00 | -1.33 -1.34", "O2 | 1.13 1.59 -1.05 | 0.04 0.00 -0.01 | 0.01 0.00 | -1.34 -1.34", "O3 | 1.14 -1.59 -1.04 | 0.04 0.00 -0.01 | 0.01 0.00 | -1.34 -1.34", "O4 | 0.71 -1.53 1.61 | 0.00 0.00 0.01 | 0.00 0.00 | -1.37 -1.38", "O5 | 0.71 1.54 1.61 | 0.00 0.00 0.01 | 0.00 0.00 | -1.37 -1.38", "O6 | -2.47 1.50 -2.23 | 0.00 0.01 0.02 | 0.05 0.00 | -1.31 -1.34", "O7 | -2.46 -1.51 -2.24 | 0.00 0.00 0.02 | 0.05 0.00 | -1.31 -1.33", "O8 | -3.37 -1.50 0.86 | 0.01 -0.01 -0.01 | 0.04 0.00 | -1.32 -1.34", "O9 | -3.37 1.50 0.86 | 0.01 0.01 -0.01 | 0.04 0.00 | -1.32 -1.34", "O10 | -1.05 -3.00 -0.15 | 0.01 0.07 0.00 | 0.02 0.00 | -1.32 -1.33", "O11 | -1.06 3.00 -0.15 | 0.01 -0.06 0.00 | 0.02 0.00 | -1.32 -1.33"]}, "curves_in_HSE06": {"columns": "x | Q in u½Å | the cell's energy in eV above its own minimum, of Zr_Ga–v_O(+2) | of Zr_Ga–v_O(+1). Brackets mark a point that the curve leaves out, as one charge's electrons are changing their state there or before it, and a dash one that wasn't obtained.", "points": ["-2.02 | -7.58 | 2.268 | –", "-1.36 | -5.09 | 1.342 | (4.081)", "-0.85 | -3.18 | 0.575 | (3.107)", "-0.39 | -1.46 | 0.128 | 2.040", "0.00 | 0.00 | 0.000 | 1.165", "0.25 | 0.94 | 0.058 | 0.692", "0.50 | 1.88 | 0.236 | 0.324", "0.75 | 2.81 | 0.543 | 0.085", "1.00 | 3.75 | 0.983 | 0.000", "1.32 | 4.97 | 1.748 | 0.162", "1.61 | 6.06 | (2.493) | 0.626", "1.90 | 7.12 | – | 1.431", "2.17 | 8.15 | – | 2.641"]}, "host_crystal": {"primitive_cell_Å": ["0.0000 3.0398 0.0000", "-1.3888 0.0000 5.6410", "6.1283 -1.5199 0.0022"], "supercell_matrix": [[-2, -2, -1], [-4, 1, 0], [1, -1, -2]], "nearest_image_Å": 12.6, "means_over_directions_in_r²SCAN": {"optical_permittivity": 3.78, "static_permittivity": 11.0, "mean_longitudinal_optical_phonon_meV": 80}, "masses_of_one_band_and_valley_in_HSE06": {"electron": {"density_of_states": 0.27, "harmonic_mean": 0.27}, "hole": {"density_of_states": 3.7, "harmonic_mean": 3.6}}}, "notes_on_the_results": {"notes_with_values_in_HSE06_unless_they_name_another_method": ["This Zr_Ga–v_O(+2) lies 0.97 eV above the lowest that was found at that charge, which lies on site 1 of O's 3 kinds (3 Ga at a mean 1.91 Å in the crystal) and site 2 of Ga's 2 kinds (6 O at a mean 2.00 Å in the crystal) and is no longer the defect as it's named. The level between the two charges' lowest states, which needs a change of site, is at 2.50 eV from the valence band's edge.", "Zr_Ga–v_O(+2) is never the lowest charge if another defect of the same atoms counts at +3 and the lowest form at +2 doesn't (a negative U), by at least 0.74 eV: +3 and +1 are equal at 2.61 eV from the valence band's edge, though their lowest states and its own aren't all on one kind of site.", "In the search for starts this pair at +2 and +1 lay above its separated parts at every Fermi level, so there it isn't bound, and would last only while they can't move."]}, "run_times": ["HSE06 relaxation and search for lower electronic states in our DFT code, 4 runs (169 atoms): 21 to 27 s each on one H100.", "HSE06 in our DFT code: both charges' relaxations, the points of both curves, and the searches for lower electronic states (169 atoms): 232 s on one H100.", "HSE06 relaxation of the perfect supercell, and band edges in the primitive cell, in our DFT code (170 atoms): 19 s on one H200.", "HSE06 electron–phonon couplings with the band edges in our DFT code (169 atoms): 164 s on one H100.", "DD-r²SCAN in our DFT code: both charges' relaxations, the points of both curves, and the searches for lower electronic states (169 atoms): 247 s on one H100.", "DD-r²SCAN relaxation of the perfect supercell, and band edges in the primitive cell, in our DFT code (170 atoms): 17 s on one H200.", "HISS in our DFT code: both charges' relaxations, the points of both curves, and the searches for lower electronic states (169 atoms): 254 s on one H100.", "HISS relaxation of the perfect supercell, and band edges in the primitive cell, in our DFT code (170 atoms): 51 s on one H200.", "r²SCAN in our DFT code: both charges' relaxations, the points of both curves, and the searches for lower electronic states (169 atoms): 816 s on 32 vCPUs (Intel Xeon 6975P-C).", "r²SCAN relaxation of the perfect supercell, and band edges in the primitive cell, in our DFT code (170 atoms): 20 s on 32 vCPUs (AMD EPYC)."]}